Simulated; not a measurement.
{"formula": "NdBr2F", "space_group": "R3m", "property": "band gap", "method": {"name": "HSE06, without phonons or spin–orbit coupling", "program": "our DFT code"}, "notes": ["Real 4f levels can lie within the gap, and absorb light below it.", "Coordinates of k are in the reciprocal axes of the conventional cell.", "The remaining notes are on the crystal's structure and ground state.", "Nd is calculated as trivalent, with its 4f electrons held in the core, so their moment and levels are left out. Its PAW file is pslibrary's, regenerated with an added f projector that was set by agreement with VASP."], "values": {"band_gap_eV": 4.76, "gap_type": "indirect", "valence_top_at": "Γ", "conduction_bottom_at": "zone-boundary point k = (0, 0, 1.5)", "least_direct_gap_eV": 4.92, "least_direct_gap_at": "Γ"}, "structure": {"cell": {"a": 4.109, "c": 21.02}, "sites": [["Nd", "3a", 0, 0, 0], ["Br", "3a", 0, 0, 0.2405], ["Br", "3a", 0, 0, 0.4262], ["F", "3a", 0, 0, 0.6666]], "relaxed_in": "r²SCAN+rVV10", "starting_structure": "a calculated one from the Alexandria database"}, "ground_state": {"method": "r²SCAN+rVV10", "program": "our DFT code", "energy_above_hull_meV_per_atom": 0, "band_gap_eV": 4.06, "magnetic_order_without_4f_moments": "none"}, "notes_on_the_results": {"notes": ["The remaining notes are on the crystal's structure and ground state.", "The crystal's relaxation began in space group Cm with 4 atoms in the primitive cell, and ended within 0.03 Å of the higher symmetry of space group R3m."], "on_the_method": {"known_error": "In our tests on ten ionic halides to which it gave 4 to 6 eV, HSE06 was 1.1 to 2.6 eV narrower than the measured band gap."}}, "run_times": {"this_property": ["Our DFT code, HSE06 single point with band energies (4 atoms, 64 k-points, bands at 2 k-points): 46 s on 16 vCPUs (Intel Xeon)."]}}